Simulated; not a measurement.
{"formula": "CuGaSeS", "space_group": "I2_12_12_1", "property": "surface energy and band edges", "of": {"face": "(0 1 1)", "terminations": ["Cu, with Se at 0.54 Å beneath it as cut", "S, with Ga at 0.60 Å beneath it as cut"]}, "method": {"name": "r²SCAN on a slab, with HSE06 for the band edges that are marked so", "program": "dft", "known_error": "In our tests on ten faces, ionisation energies were on average 0.4 eV off in HSE06 and 0.8 in r²SCAN, and up to 1.1 and 1.7 too low (MgO), and seven faces' affinities 0.3 and 0.4 eV off on average, and up to 0.9 and 1.2; the surface energy is untested."}, "notes": ["The cut breaks 6.1 Cu–S (2.28 Å), 3.0 Cu–Se (2.42 Å) and 3.0 Ga–Se (2.41 Å) bonds per nm², for the two new faces together.", "The slab's two sides differ, so its energy and stress are their means, and any pair of numbers is in the order of the terminations.", "The slab is bare and stoichiometric. A learned potential (PET-OMat) chose its cut and starting positions, from which r²SCAN relaxed it, with its middle held. A reconstruction may have been missed.", "The remaining notes are on the crystal's structure and ground state.", "r²SCAN puts Cu's and Ag's filled d levels too high, so such a compound's gap is typically 0.6 to 1.1 eV too narrow, and can close."], "caution": "Some of these results are doubtful; see the notes after them.", "values": {"mean_surface_energy_J_per_m2": 0.5, "ionisation_energy_eV": [5.06, 5.36], "electron_affinity_eV": [4.15, 4.45], "ionisation_energy_hse06_eV": [5.66, 5.94], "electron_affinity_hse06_eV": [3.92, 4.2], "mean_tensile_surface_stress_averaged_over_directions_N_per_m": 0.1, "outer_atoms_move_out_from_slab_middle_A": [{"Cu": -0.83}, {"S": -0.12}]}, "structure": {"cell": {"a": 5.437, "b": 5.477, "c": 10.821}, "sites": [["Cu", "4c", 0, 0.25, 0.1101], ["Ga", "4c", 0, 0.25, 0.6216], ["Se", "4a", 0.7593, 0, 0.25], ["S", "4b", 0.25, 0.9949, 0]], "relaxed_in": "r²SCAN", "starting_structure": "a calculated one from the Materials Project", "slab": {"atoms": 40, "thickness_A": 24.4, "surface_cell": {"a": 5.44, "b": 6.65, "gamma": 65.9}}}, "ground_state": {"method": "r²SCAN", "program": "dft", "energy_above_hull_meV_per_atom": 8, "magnetic_order": "none"}, "notes_on_the_results": {"notes": ["Relaxing moves Cu atoms by up to 1.1 Å, so the values are of a face that has rearranged, and may no longer end as it was cut."]}, "run_times": {"this_property": ["The learned potential PET-OMat, first guess at the structure, which DFT may not use (8 atoms): 8 s on 4 vCPUs (AMD EPYC).", "The learned potential PET-OMat, screening and relaxations of candidate slabs, 3 runs (at most 128 atoms): from 52 s (1 face) to 2.8 min (14 faces) on 16 vCPUs, summing to 5.0 min.", "r²SCAN single point, 9 runs (cell with vacuum): from 32 s (24 atoms, 25 k-points) to 69 s (40 atoms, 30 k-points) on 16 vCPUs (AMD EPYC), summing to 8.0 min.", "r²SCAN single point, 6 runs: from 32 s (8 atoms, 225 k-points) to 44 s (24 atoms, 9 k-points, cell with vacuum) on 4 vCPUs (AMD EPYC), summing to 3.8 min.", "r²SCAN relaxation in a fixed cell, 6 runs (cell with vacuum): from 35 s (24 atoms, 16 k-points, 6 steps) to 68 s (40 atoms, 20 k-points, 4 steps) on 16 vCPUs (AMD EPYC), summing to 5.2 min.", "r²SCAN single point with band energies, 3 runs (40 atoms, cell with vacuum): from 84 s to 2.3 min (both of those: 30 k-points, bands at 29 k-points) on 16 vCPUs (AMD EPYC), summing to 5.6 min.", "r²SCAN single point with band energies, 2 runs (8 atoms, bands at 1 k-point): 18 s (5×5×5 k-mesh) and 18 s (128 k-points) on 4 vCPUs (AMD EPYC).", "HSE06 single point with band energies (8 atoms, 5×5×5 k-mesh, bands at 1 k-point): 46 s on 16 vCPUs (AMD EPYC).", "HSE06 single point, 3 runs (24 atoms, 9 k-points, cell with vacuum): 8.2 to 9.6 min each on 16 vCPUs (AMD EPYC), summing to 26 min.", "Together these used 14 vCPU-hours.", "These runs were for 3 cuts of its faces together."]}}